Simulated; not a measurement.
{"formula": "YFeAl", "space_group": "Amm2", "property": "magnetic ground state among collinear orders", "method": {"name": "r²SCAN", "program": "dft", "known_error": "On metals of V to Ni other than oxides and halides in our tests, it told rightly whether a magnet has a net moment or is an antiferromagnet in 82 of 96, made strong magnets' net moments 14% too large on average, and gave moments to 13 of 22 that have no magnetic order. Its competing phases and elements may have used any of our builds. Put on one zero, their energies agreed within 0.13 meV per atom in nine of ten, but about one magnetic run in fifty ended in another state."}, "notes": ["The moments are spins alone, and a site's is that within a sphere whose radius is about 0.4 of its atom's shortest bond.", "A label such as Y1 counts that element's sites, in the structure's order.", "The polarisation is averaged over about 0.1 eV.", "Moments that are too large can reverse the polarisation's sign, as they do in iron.", "r²SCAN puts the magnetic metals Cr, Fe and Co too low in energy beside many of their compounds, so one that has been made can seem unstable, most of all where that element is among its competing phases.", "In our tests r²SCAN made most magnetic metals' net moments too large, a few by over half. A weak moment can be several times too large, and even a large one may not be real."], "caution": "Some of these results are doubtful; see the notes after them.", "values": {"magnetic_order": "ferrimagnetic", "kind_of_order_is_decided_in_this_method": true, "net_moment_μB_per_formula_unit": 0.7, "magnetisation_T": 0.15, "site_moments_μB": {"Y1": -0.31, "Y2": -0.13, "Fe1": 2.65, "Fe2": -2.84, "Fe3": 2.63, "Al1": -0.03}, "spin_polarisation_at_fermi_level_percent": 10, "list_of_orders": [{"order": "the ground state's order (spins opposed in none of the Fe3–Fe3 pairs at 2.54 Å, none of the Fe1–Fe3 pairs at 2.82 Å and all of the Fe2–Fe3 pairs at 4.70 Å)", "energy_meV_per_magnetic_atom": -2.7}, {"order": "parallel spins", "energy_meV_per_magnetic_atom": 0}, {"order": "parallel spins with another filling of the orbitals", "energy_meV_per_magnetic_atom": 5.4}, {"order": "spins opposed in all of the Fe3–Fe3 pairs at 2.54 Å, none of the Fe1–Fe3 pairs at 2.82 Å and all of the Fe2–Fe3 pairs at 4.70 Å", "energy_meV_per_magnetic_atom": 155}]}, "measured": ["Measured on YFeAl (MgZn2 type, P63/mmc): saturation moment per atom 0.033 μB."], "structure": {"cell": {"a": 8.786, "b": 5.437, "c": 9.329}, "sites": [["Y", "4c", 0.1769, 0, 0], ["Y", "4c", 0.3054, 0, 0.3349], ["Fe", "2a", 0, 0, 0.4947], ["Fe", "2b", 0.5, 0, 0.8303], ["Fe", "4d", 0, 0.2341, 0.2592], ["Al", "4c", 0.2384, 0, 0.6717], ["Al", "4e", 0.5, 0.2459, 0.0798]], "relaxed_in": "r²SCAN", "starting_structure": "a calculated one from the Alexandria database"}, "ground_state": {"method": "r²SCAN", "program": "dft", "energy_above_hull_meV_per_atom": 50}, "notes_on_the_results": {"notes": ["By their coarse meshes of k-points, the list's energies can be several meV off.", "Another structure of this formula, one from the Materials Project in space group Amm2 too but with its atoms arranged differently, lies 18 meV per atom below the crystal.", "Spins are parallel out to 2.89 Å, and opposed in all of the Fe2–Fe3 pairs at 4.67 Å and in none of the Fe1–Fe3 pairs at 4.69 Å.", "This is the lowest state found from 20 collinear starts. The list's distances and energies, per Fe, are from rougher runs with fewer k-points, on the structure relaxed from parallel spins. With the two compared states relaxed and with the full k-points, this state lies 4.8 meV per Fe below parallel spins. The list leaves out further states, from +8.5 up."]}}